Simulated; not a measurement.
{"formula": "FeS2O6", "space_group": "P-1", "property": "band gap", "method": {"name": "HSE06, without phonons or spin–orbit coupling", "program": "dft", "known_error": "In our tests on 44 magnetic insulators of 3d metals, HSE06 missed the measured gap, mostly an edge of absorption, by 0.7 eV on average, and was usually too wide."}, "notes": ["Whether the gap is direct is judged in the zone of the magnetic cell, which is twice as large as the crystal's primitive cell and folds its bands.", "Excitations within a partly filled d shell can absorb light far below this gap.", "The remaining notes are on the crystal's structure and ground state.", "r²SCAN+U can choose the wrong magnetic order, or give one to a crystal that really has none."], "values": {"band_gap_eV": 3.81, "gap_type": "direct", "least_direct_gap_eV": 3.81, "sizes_of_the_largest_moments_within_atomic_spheres_μB": {"Fe": 3.48}}, "structure": {"cell": {"a": 6.4, "b": 6.517, "c": 6.79, "alpha": 94.1, "beta": 113.14, "gamma": 90.17}, "sites": [["Fe", "2i", 0.1126, 0.3531, 0.2089], ["S", "2i", 0.0712, 0.8602, 0.2977], ["S", "2i", 0.3385, 0.6282, 0.6704], ["O", "2i", 0.0383, 0.6727, 0.144], ["O", "2i", 0.1678, 0.0292, 0.2264], ["O", "2i", 0.2036, 0.7051, 0.7891], ["O", "2i", 0.2457, 0.4326, 0.5461], ["O", "2i", 0.3372, 0.7906, 0.5126], ["O", "2i", 0.4228, 0.3817, 0.1864]], "relaxed_in": "r²SCAN+U (U = 2.5 eV on Fe)", "starting_structure": "a calculated one from the Alexandria database"}, "ground_state": {"method": "r²SCAN+U", "program": "dft", "energy_above_hull_meV_per_atom": 71, "band_gap_eV": 3.14, "magnetic_order": "antiferromagnetic"}, "run_times": {"this_property": ["HSE06 single point with band energies (36 atoms, 12 k-points, bands at 6 k-points, spin-polarised): 61 s on 16 vCPUs (AMD EPYC)."]}}